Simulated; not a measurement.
{"material": "CoSi on 6H-SiC(000-1)", "family": "contacts to silicon carbide", "design": {"semiconductor": "6H-SiC", "face": "(000-1)", "contact": "CoSi"}, "name": "CoSi on 6H-SiC(000-1)", "semiconductor": "6H-SiC", "semiconductor_face": "(000-1)", "contact": "CoSi", "contact_structure": "FeSi type", "contact_space_group": "P2_13", "spin": "none, so any magnetic order is left out", "terminating_element": null, "segregated_element": null, "method": "Periodic cells of alternating semiconductor and contact, each with two interfaces and its own orientation of the contact, which takes the strain. The learned potential PET-MAD chose each cell's endings and arrangement. Our DFT code then relaxed all but the semiconductor's middle in r²SCAN (PAW, 480 eV). A barrier joins r²SCAN's Fermi level to the bulk's HSE06 band edges through the electrostatic potential in that middle, with spin–orbit coupling in the valence edge. It is the named face's, and the interface energy is the mean of that face's and the opposite one's. The interface energy is against the bulk semiconductor and the strained contact, whose strain energy is the learned potential's, at the chemical potentials given, which are in the middle of any range that is left free, and against the pure element for any added atoms. That with no reservoir has each cell at the potentials that favour it least, of those that the two crystals allow. A relaxation has settled once its forces are under 0.12 eV/Å and the next step promises under 0.03 eV, or once they are under 0.35 eV/Å and two steps have gained under 0.03 eV.", "check_against_measurements": {"summary": "This method failed its comparison with measurements on such contacts. Against 8 published barriers of cleanly laid or reacted contacts on bare 6H-SiC, it was 0.39 eV off (root mean square), and 0.18 eV too high on average. Seven more, on oxygen-covered 3C-SiC, were 0.71 eV too low. Over all 15, the difference between two contacts was 0.51 eV off, which is worse than the 0.41 eV of predicting none, and had the right sign in only 12 of 23 pairs that differ by 0.2 eV or more. Most compounds, and interface energies, are unchecked. The calculated gaps are 0.11 to 0.14 eV under the measured ones in Hara's thesis (Kyoto University). So these values are this method's, and aren't known to be a real contact's.", "properties": {}}, "notes": ["with one cell, the barrier is that of the arrangement found, and another search could give a different one", "on this polar face the barrier is rough, as the potential's slope in the semiconductor's middle is followed in a straight line to the face", "every interface is clean and at 0 K; the search lets the outer 3 to 4 Å of each crystal mix, which for a reactive metal can take up most or all of the contact, as that may be only 11 Å thick", "the search is short and can miss the lowest arrangement, and the barriers have no image lowering or band bending", "the k-mesh is shifted to leave out the zone's centre, so states at a band's very edge aren't sampled; a negative barrier means that the Fermi level lies in the band, and its size is rough", "VASP supplied the band edges' small steps from the k-mesh to the true extrema, and the spin–orbit shift", "the search could add or remove outer atoms, so the element that meets the contact needn't be the one that usually ends this face"], "electron_barrier_eV": 1.06, "hole_barrier_eV": 1.85, "hse06_band_gap_eV": 2.91, "interface_energy_J_per_m2": 2.05, "interface_energy_with_no_reservoir_J_per_m2": 2.13, "values_are": "means over the cells", "cells_without_a_result": 0, "barrier_standard_error_eV": 0.27, "barrier_standard_error_is": "from the 0.27 eV by which such a contact's cells usually scatter", "chemical_potentials_against_the_elements_eV": {"Si": -0.36, "C": -0.36, "Co": -0.63}, "cells": [{"contact_face": "(111)", "contact_strains_percent": [-0.7, -0.7], "area_angstrom2": 32.8, "formula": "C32Co23Si56", "electron_barrier_eV": 1.06, "hole_barrier_eV": 1.85, "interface_energy_J_per_m2": 2.05, "rough_electron_barrier_at_the_opposite_face_eV": 1.16, "k_mesh": [6, 6, 1], "largest_force_eV_per_angstrom": 0.105, "relaxation_settled": true, "thickest_mixed_layer_angstrom": 0.0, "contact_atoms": 43, "contact_atoms_over_3.6_angstrom_from_the_semiconductors": 28, "structure_from_the_learned_potential": {"lattice_angstrom": [[6.153, 0.0, 0.0], [3.077, 5.329, 0.0], [-0.679, -1.702, 35.768]], "species": ["Co", "Co", "Co", "Si", "Co", "Si", "Si", "Si", "Co", "Co", "Co", "Si", "Si", "Si", "Si", "C", "C", "C", "C", "Si", "Si", "Si", "Si", "C", "C", "C", "C", "Si", "Si", "Si", "Si", "C", "C", "C", "C", "Si", "Si", "Si", "Si", "C", "C", "C", "C", "Si", "Si", "Si", "Si", "C", "C", "C", "C", "Si", "Si", "Si", "Si", "C", "C", "C", "C", "Si", "Si", "Si", "Si", "C", "C", "C", "C", "Si", "Si", "Si", "Si", "C", "C", "C", "C", "Si", "Si", "Si", "Si", "Co", "Co", "Co", "Si", "Co", "Si", "Si", "Si", "Co", "Co", "Co", "Si", "Co", "Si", "Si", "Si", "Co", "Co", "Co", "Si", "Co", "Si", "Si", "Si", "Co", "Co", "Co", "Si", "Co", "Si", "Si", "Si"], "cartesian_positions_angstrom": [[5.299, 3.588, -14.886], [7.7, 4.742, -14.855], [7.47, 2.088, -14.726], [0.669, -0.035, -14.039], [3.738, 1.675, -13.726], [6.286, 4.932, -12.98], [5.82, 2.225, -12.988], [2.259, 3.178, -12.879], [4.442, 3.892, -12.533], [5.288, -0.01, -12.384], [1.532, 1.167, -12.071], [3.052, 1.818, -10.389], [6.142, 1.789, -10.414], [4.597, 4.363, -10.407], [7.724, 4.443, -10.37], [4.594, 0.923, -9.8], [1.527, 0.851, -9.829], [6.18, 3.549, -9.76], [3.059, 3.537, -9.679], [4.612, 0.904, -7.877], [1.537, 0.89, -7.891], [6.162, 3.55, -7.873], [3.073, 3.547, -7.831], [3.076, 0.005, -7.269], [6.151, 0.01, -7.261], [4.624, 2.671, -7.238], [7.688, 2.653, -7.24], [0.001, 0.006, -5.354], [1.537, 2.66, -5.346], [6.154, 5.332, -5.357], [4.62, 2.666, -5.345], [4.615, 0.888, -4.722], [6.156, 3.556, -4.721], [1.539, 0.886, -4.72], [3.077, 3.555, -4.724], [4.615, 0.888, -2.831], [6.153, 3.553, -2.831], [1.538, 0.888, -2.831], [3.077, 3.553, -2.831], [3.077, 1.776, -2.204], [4.615, 4.441, -2.204], [6.153, 1.776, -2.204], [7.692, 4.441, -2.204], [3.077, 1.776, -0.317], [4.615, 4.441, -0.317], [6.153, 1.776, -0.317], [7.692, 4.441, -0.317], [0.0, 0.0, 0.307], [1.538, 2.664, 0.307], [6.153, 5.329, 0.307], [4.615, 2.664, 0.307], [0.0, 0.0, 2.2], [1.538, 2.664, 2.2], [6.153, 5.329, 2.2], [4.615, 2.664, 2.2], [3.077, 1.776, 2.831], [4.615, 4.441, 2.831], [6.153, 1.776, 2.831], [7.692, 4.441, 2.831], [3.064, 1.776, 4.723], [4.62, 4.427, 4.723], [6.153, 1.774, 4.696], [7.7, 4.449, 4.723], [4.62, 0.915, 5.343], [6.176, 3.531, 5.341], [1.51, 0.876, 5.342], [3.076, 3.55, 5.372], [4.621, 0.952, 7.226], [1.478, 0.856, 7.225], [6.208, 3.512, 7.225], [3.076, 3.55, 7.269], [3.077, -0.003, 7.654], [1.598, 2.582, 7.923], [9.133, 5.314, 7.925], [4.653, 2.754, 7.923], [3.077, -0.001, 9.422], [1.878, 2.32, 9.871], [8.766, 5.208, 9.872], [4.746, 3.126, 9.872], [6.794, 3.905, 10.884], [3.99, 1.266, 10.884], [1.524, 0.154, 10.886], [6.154, 1.775, 11.544], [3.08, 3.551, 11.68], [7.73, 5.098, 12.605], [2.49, 1.476, 12.606], [5.171, 4.08, 12.606], [4.608, 1.926, 13.344], [0.644, 0.358, 13.344], [7.06, 3.037, 13.344], [3.078, 3.55, 14.108], [3.08, -0.002, 14.42], [1.538, 1.552, 15.107], [5.196, 0.555, 15.107], [5.58, 3.216, 15.108], [3.963, 4.809, 15.866], [7.698, 3.684, 15.864], [3.729, 2.154, 15.866], [3.075, -0.002, 16.696], [6.157, 1.773, 16.946], [4.616, 3.33, 17.647], [2.119, 2.333, 17.644], [8.655, 4.995, 17.643], [3.958, 1.261, 18.402], [1.544, 0.14, 18.422], [6.802, 3.93, 18.399], [6.168, 1.761, 19.237], [3.074, 3.564, 19.458], [7.673, 5.096, 20.2], [5.182, 4.12, 20.21], [2.494, 1.442, 20.222]]}, "structure_relaxed_in_r2scan": {"lattice_angstrom": [[6.153, 0.0, 0.0], [3.077, 5.329, 0.0], [-0.723, -1.622, 35.804]], "species": ["Co", "Co", "Co", "Si", "Co", "Si", "Si", "Si", "Co", "Co", "Co", "Si", "Si", "Si", "Si", "C", "C", "C", "C", "Si", "Si", "Si", "Si", "C", "C", "C", "C", "Si", "Si", "Si", "Si", "C", "C", "C", "C", "Si", "Si", "Si", "Si", "C", "C", "C", "C", "Si", "Si", "Si", "Si", "C", "C", "C", "C", "Si", "Si", "Si", "Si", "C", "C", "C", "C", "Si", "Si", "Si", "Si", "C", "C", "C", "C", "Si", "Si", "Si", "Si", "C", "C", "C", "C", "Si", "Si", "Si", "Si", "Co", "Co", "Co", "Si", "Co", "Si", "Si", "Si", "Co", "Co", "Co", "Si", "Co", "Si", "Si", "Si", "Co", "Co", "Co", "Si", "Co", "Si", "Si", "Si", "Co", "Co", "Co", "Si", "Co", "Si", "Si", "Si"], "cartesian_positions_angstrom": [[5.352, 3.499, -14.899], [7.73, 4.666, -14.871], [7.525, 2.018, -14.747], [0.726, -0.112, -14.062], [3.8, 1.585, -13.749], [6.313, 4.848, -12.998], [5.874, 2.116, -13.004], [2.306, 3.07, -12.905], [4.475, 3.802, -12.535], [5.328, -0.125, -12.46], [1.575, 1.074, -12.03], [3.034, 1.822, -10.35], [6.11, 1.805, -10.424], [4.579, 4.378, -10.413], [7.722, 4.485, -10.408], [4.576, 0.944, -9.765], [1.498, 0.867, -9.818], [6.176, 3.574, -9.776], [3.042, 3.557, -9.689], [4.598, 0.922, -7.87], [1.523, 0.9, -7.89], [6.158, 3.564, -7.885], [3.064, 3.558, -7.838], [3.064, 0.015, -7.264], [6.139, 0.02, -7.255], [4.617, 2.688, -7.232], [7.679, 2.664, -7.238], [-0.006, 0.012, -5.353], [1.531, 2.667, -5.348], [6.146, 5.338, -5.357], [4.615, 2.676, -5.347], [4.609, 0.896, -4.722], [6.152, 3.562, -4.718], [1.534, 0.892, -4.718], [3.071, 3.56, -4.722], [4.615, 0.888, -2.831], [6.153, 3.553, -2.831], [1.538, 0.888, -2.831], [3.077, 3.553, -2.831], [3.077, 1.776, -2.204], [4.615, 4.441, -2.204], [6.153, 1.776, -2.204], [7.692, 4.441, -2.204], [3.077, 1.776, -0.317], [4.615, 4.441, -0.317], [6.153, 1.776, -0.317], [7.692, 4.441, -0.317], [0.0, 0.0, 0.307], [1.538, 2.664, 0.307], [6.153, 5.329, 0.307], [4.615, 2.664, 0.307], [0.0, 0.0, 2.2], [1.538, 2.664, 2.2], [6.153, 5.329, 2.2], [4.615, 2.664, 2.2], [3.077, 1.776, 2.831], [4.615, 4.441, 2.831], [6.153, 1.776, 2.831], [7.692, 4.441, 2.831], [3.064, 1.778, 4.726], [4.62, 4.428, 4.726], [6.154, 1.776, 4.696], [7.701, 4.45, 4.726], [4.62, 0.918, 5.341], [6.178, 3.532, 5.34], [1.51, 0.876, 5.34], [3.077, 3.552, 5.368], [4.617, 0.952, 7.228], [1.482, 0.854, 7.227], [6.211, 3.517, 7.228], [3.077, 3.551, 7.269], [3.077, -0.002, 7.659], [1.6, 2.58, 7.924], [9.13, 5.316, 7.924], [4.656, 2.757, 7.924], [3.078, -0.003, 9.428], [1.862, 2.315, 9.867], [8.769, 5.221, 9.867], [4.756, 3.116, 9.867], [6.786, 3.889, 10.876], [4.007, 1.263, 10.876], [1.517, 0.17, 10.876], [6.154, 1.774, 11.539], [3.078, 3.549, 11.606], [7.72, 5.091, 12.6], [2.498, 1.47, 12.6], [5.169, 4.088, 12.6], [4.603, 1.93, 13.336], [0.642, 0.351, 13.337], [7.065, 3.039, 13.337], [3.078, 3.549, 14.104], [3.078, -0.004, 14.426], [1.537, 1.55, 15.107], [5.192, 0.555, 15.107], [5.58, 3.214, 15.108], [3.966, 4.806, 15.87], [7.7, 3.691, 15.866], [3.721, 2.152, 15.868], [3.075, -0.004, 16.704], [6.156, 1.771, 16.937], [4.615, 3.328, 17.644], [2.115, 2.329, 17.645], [8.652, 4.994, 17.642], [3.964, 1.256, 18.417], [1.54, 0.146, 18.436], [6.793, 3.921, 18.414], [6.167, 1.762, 19.237], [3.076, 3.561, 19.461], [7.683, 5.09, 20.202], [5.177, 4.114, 20.201], [2.497, 1.446, 20.221]]}}], "notes_on_the_results": {"notes": ["the search could add or remove atoms at the chemical potentials given, as if from a reservoir, and the interface energy includes what that gained; had the two crystals been their only source, with pure elements left over, the same cells would give 2.13 J/m², or less if those elements reacted in turn"]}, "run_times": ["structure search with the learned potential PET-MAD (111 atoms): 590 s on 16 vCPUs (AMD EPYC).", "r²SCAN relaxation in our DFT code (111 atoms): 160 s on 16 vCPUs (AMD EPYC).", "r²SCAN single point in our DFT code (111 atoms): 479 s on 16 vCPUs (AMD EPYC)."]}